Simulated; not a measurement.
{"formula": "SrCu5Zn7", "space_group": "Imm2", "property": "electric field gradients and quadrupole couplings", "method": {"name": "r²SCAN", "program": "dft", "known_error": "In our tests on 74 crystals, 83 quadrupole couplings of various elements lay typically 10% from the measured ones, and within 25% four times in five, though small ones can be far off."}, "notes": ["The gradients are for atoms at rest. Vzz is the tensor's principal value of largest size. A coupling is the size of eQVzz/h, for the isotope's tabulated quadrupole moment Q (Stone, IAEA, INDC(NDS)-0833, 2021). A site's number counts its element's sites in the structure's order."], "caution": "Some of these results are doubtful; see the notes after them.", "structure": {"cell": {"a": 4.881, "b": 8.882, "c": 8.816}, "sites": [["Sr", "2a", 0, 0, 0], ["Cu", "2b", 0, 0.5, 0.2684], ["Cu", "8e", 0.25, 0.2499, 0.2556], ["Zn", "2a", 0, 0, 0.3559], ["Zn", "2a", 0, 0, 0.6527], ["Zn", "2b", 0, 0.5, 0.7397], ["Zn", "4d", 0, 0.2713, 0.5038], ["Zn", "4d", 0, 0.3535, 0.011]], "relaxed_in": "r²SCAN", "starting_structure": "a calculated one from the Alexandria database"}, "values": {"sites": {"Sr": {"Vzz_1e21_V_per_m2": 4.59, "asymmetry": 0.02, "isotope": "87Sr", "quadrupole_coupling_size_MHz": 33.9, "highest_NQR_line_MHz": 5.64}, "Cu1": {"Vzz_1e21_V_per_m2": -4.21, "asymmetry": 0.12, "Vzz_axis": "along b", "isotope": "63Cu", "quadrupole_coupling_size_MHz": 22.4, "highest_NQR_line_MHz": 11.2}, "Cu2": {"Vzz_1e21_V_per_m2": -2.44, "asymmetry": 0.25, "Vzz_axis": "at 14° to its shortest bond (to Cu)", "isotope": "63Cu", "quadrupole_coupling_size_MHz": 13.0, "highest_NQR_line_MHz": 6.55}, "Zn1": {"Vzz_1e21_V_per_m2": -2.43, "asymmetry": 0.47, "isotope": "67Zn", "quadrupole_coupling_size_MHz": 7.17, "highest_NQR_line_MHz": 2.07}, "Zn2": {"Vzz_1e21_V_per_m2": -2.24, "asymmetry": 0.14, "isotope": "67Zn", "quadrupole_coupling_size_MHz": 6.61, "highest_NQR_line_MHz": 1.98}, "Zn3": {"Vzz_1e21_V_per_m2": -4.79, "asymmetry": 0.58, "isotope": "67Zn", "quadrupole_coupling_size_MHz": 14.1, "highest_NQR_line_MHz": 4.01}, "Zn4": {"Vzz_1e21_V_per_m2": -5.14, "asymmetry": 0.48, "isotope": "67Zn", "quadrupole_coupling_size_MHz": 15.2, "highest_NQR_line_MHz": 4.37}, "Zn5": {"Vzz_1e21_V_per_m2": -2.8, "asymmetry": 0.86, "isotope": "67Zn", "quadrupole_coupling_size_MHz": 8.27, "highest_NQR_line_MHz": 2.24}}}, "ground_state": {"method": "r²SCAN", "program": "dft", "energy_above_hull_meV_per_atom": 50, "magnetic_order": "none"}, "notes_on_the_results": {"notes": ["At Cu2, a coarser mesh of k-points changes the gradient by 8%.", "By Löwdin's projections, Cu1's d orbitals hold 9.81 electrons, and dxy + dx²−y² − (dxz + dyz)/2 − dz² is +0.01, with z along the axis of Vzz; Cu2's d orbitals hold 9.79 electrons, and dxy + dx²−y² − (dxz + dyz)/2 − dz² is +0.01, with z along the axis of Vzz. These counts move charge from anions to cations, so they compare only between sites with like neighbours, and to about 0.03 electron. A positive imbalance makes Vzz more positive, but uneven p orbitals, which aren't counted, often outweigh it.", "At Sr, Zn1, Zn2, Zn3, Zn4 and Zn5, a coarser mesh of k-points may change the gradient by up to a quarter, or by 0.04 × 10²¹ V/m² where it is small.", "Where the asymmetry is near 1, Vzz's sign and axis say little."]}, "run_times": {"this_property": ["r²SCAN single point with electric field gradients, 2 runs (13 atoms): 27 s (500 k-points) and 62 s (1,215 k-points) on 16 vCPUs (AMD EPYC).", "r²SCAN single point (13 atoms, 500 k-points): 35 s on 16 vCPUs (AMD EPYC).", "Together these used 33 vCPU-minutes."]}}